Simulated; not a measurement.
{"formula": "Li3Cr4O8", "space_group": "R-3m", "property": "effective masses", "method": {"name": "r²SCAN+U without spin–orbit coupling or phonons, as the bare bands' conductivity masses, averaged over each edge's carriers at 300 K", "program": "The DFT code and BoltzTraP2 26.3.1"}, "notes": ["A carrier's mass is the harmonic mean over directions.", "The distance to the next band is the least at one k-point, among the states within 0.1 eV of the edge.", "The masses are averaged over magnetic domains.", "The moments are held in their order, which a real crystal may have lost at 300 K. Another order, even of nearly the same energy, can halve or double a heavy mass.", "These masses can depend strongly on the U, and with the same U two codes differed by a quarter in one of our tests. Real carriers in such a crystal may hop as small polarons, which are left out.", "The remaining notes are on the crystal's structure and ground state.", "In our tests on oxides, the gap in r²SCAN with a U missed measured ones by 0.5 eV on average, and was about as often too wide as too narrow.", "r²SCAN+U can choose the wrong magnetic order, or give one to a crystal that really has none."], "caution": "Some of these results are doubtful; see the notes after them.", "structure": {"cell": {"a": 5.794, "c": 14.407}, "sites": [["Li", "9d", 0.5, 0, 0.5], ["Cr", "3a", 0, 0, 0], ["Cr", "9e", 0.5, 0, 0], ["O", "6c", 0, 0, 0.2582], ["O", "18h", 0.1607, 0.8393, 0.0718]], "relaxed_in": "r²SCAN+U (U = 1 eV on Cr)", "starting_structure": "a calculated one from the Materials Project"}, "values": {"electron_mass_mₑ": 22, "electron_masses_by_direction_mₑ": {"in the ab plane": 20, "along c": 27}, "electron_density_of_states_mass_mₑ": 12, "effective_density_of_conduction_states_at_300_K_per_cm3": 1.1e+21, "distance_to_the_next_conduction_band_of_its_spin_eV": 1.79, "hole_mass_mₑ": 3.9, "hole_masses_by_direction_mₑ": {"in the ab plane": 3.3, "along c": 5.9}, "hole_density_of_states_mass_mₑ": 5.0, "effective_density_of_valence_states_at_300_K_per_cm3": 2.8e+20, "distance_to_the_next_valence_band_of_its_spin_eV": 0.05}, "ground_state": {"method": "r²SCAN+U", "program": "dft", "energy_above_hull_meV_per_atom": 40, "magnetic_order": "antiferromagnetic"}, "notes_on_the_results": {"notes": ["The gap of these bands, 0.48 eV, is well under HSE06's, 2.01, but HSE06 can overstate the gaps of such compounds, so either may be the nearer.", "The real crystal may be a metal, without these band edges.", "The magnetic cell is twice as large as the crystal's primitive cell. That folds the bands, so the next band can be the same one, brought from another wavevector.", "The remaining notes are on the crystal's structure and ground state.", "In its magnetic order, a distortion shifts atoms by up to 0.03 Å, which is averaged out in the structure that is given."], "on_the_method": {"known_error": "We have no test on magnets or on bands as narrow as its electrons' and holes', whose masses depend strongly on the functional and the U, and whose real carriers often hop as small polarons."}}, "run_times": {"this_property": ["r²SCAN+U single point with band energies, 5 runs (30 atoms, 392 k-points, spin-polarised): from 58 s (bands at 63 k-points) to 2.9 min (bands at 320 k-points) on 16 vCPUs, summing to 11 min.", "BoltzTraP2, band interpolation and Boltzmann transport (30 atoms, 14 bands, 382 irreducible k-points): 9 s on 4 vCPUs (AMD EPYC).", "Together these used 3.0 vCPU-hours."]}}